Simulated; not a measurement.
{"formula": "LiAlB14", "space_group": "Imma", "property": "Bader charges", "method": {"name": "r²SCAN, with Bader's analysis of the density", "program": "our DFT code", "known_error": "In our tests on over 100 crystals, our DFT code's and VASP's mean charges of an element differed by 0.01 e in the median, and by about 0.3 e at most, in perchlorates, where our DFT code's match a calculation with all the electrons."}, "notes": ["Sites are numbered by element in the order of the structure's list, and are given only where an element's atoms differ by 0.05 e or more.", "A Bader charge is not an oxidation state: in a salt it's usually smaller, and in an alloy it also counts how the atoms share the space.", "Our own script averages the atoms' charges, and gives any maximum of the density on a bond between two like atoms of a non-metal or metalloid to those atoms.", "The remaining notes are on the crystal's structure and ground state.", "The gap in r²SCAN is typically 20 to 30% too narrow, by our tests."], "structure": {"cell": {"a": 5.84, "b": 10.319, "c": 8.12}, "sites": [["Li", "4e", 0, 0.25, 0.6493], ["Al", "4c", 0.25, 0.25, 0.25], ["B", "8h", 0, 0.0856, 0.1696], ["B", "8h", 0, 0.1498, 0.3802], ["B", "8h", 0, 0.1665, 0.9678], ["B", "16j", 0.1589, 0.0622, 0.8357], ["B", "16j", 0.2489, 0.0799, 0.0435]], "relaxed_in": "r²SCAN", "starting_structure": "a calculated one from the Materials Project"}, "values": {"mean_charges_e": {"Li": 0.91, "Al": 2.45, "B": -0.24}, "charges_of_unlike_sites_e": {"B1": -0.53, "B2": -0.82, "B3": -0.07, "B4": -0.05, "B5": -0.08}, "mean_basin_volumes_Å3": {"Li": 3.6, "Al": 3.6, "B": 8.2}}, "ground_state": {"method": "r²SCAN", "program": "our DFT code", "energy_above_hull_meV_per_atom": 0, "magnetic_order": "none"}, "run_times": {"this_property": ["Our DFT code, r²SCAN single point with Bader charges (32 atoms, 192 k-points): 20 s on 16 vCPUs (AMD EPYC)."]}}